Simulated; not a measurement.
{"formula": "Cu14AuGe", "space_group": "Amm2", "property": "orbital make-up of the electronic states", "method": {"name": "r²SCAN, with Löwdin's projections of the states", "program": "our DFT code", "known_error": "In our tests on 61 crystals, our DFT code and VASP agreed within 0.05 eV on a centre and 1 point on a share nine times in ten, but another choice of orbitals often changes a share by 10 to 60% of itself, and typically moves a centre by 0.1 eV, or by 0.3 for an early metal's d and 0.7 for a metal's p."}, "notes": ["Our DFT code projects the states on free atoms' orbitals, made orthogonal by Löwdin's method, and our own script averages over energy, so counts and shares are approximate.", "A shell's centre is the mean energy of the middle 80% of its filled states, over all its element's atoms, and its marks are the means around their 10% and 90% points. Its count includes its share of the bonds, so a formally empty shell has one too.", "Energies are from the Fermi level, and states are counted down to −12 eV, or −17 for Ge 4s and Ge 4p. A shell may have gaps between its marks, so its centre is a mean and needn't be a level. Weight in a distant band can pull a mark far out, and the centre too.", "Densities of states are of both spins, and are converged to about 5%, except beside narrow peaks and in dips. Those at the Fermi level are averaged over about 0.1 eV, so beside a steep edge they take in its tail.", "These states are calculated without spin–orbit coupling, which would split Au 5d."], "caution": "Some of these results are doubtful; see the notes after them.", "structure": {"cell": {"a": 8.414, "b": 5.195, "c": 8.883}, "sites": [["Cu", "2a", 0, 0, 0], ["Cu", "2a", 0, 0, 0.4994], ["Cu", "4c", 0.24, 0, 0.6659], ["Cu", "4c", 0.2467, 0, 0.1664], ["Cu", "4d", 0, 0.2477, 0.2488], ["Cu", "4e", 0.5, 0.2484, 0.5845], ["Cu", "8f", 0.2401, 0.247, 0.4195], ["Au", "2b", 0.5, 0, 0.8353], ["Ge", "2b", 0.5, 0, 0.3334]], "relaxed_in": "r²SCAN", "starting_structure": "a calculated one from the Alexandria database"}, "values": {"filled_shells": {"Cu 3d": {"electrons_per_atom": 9.8, "centre_eV": -3.01, "lower_mark_eV": -4.5, "upper_mark_eV": -1.8}, "Au 5d": {"electrons_per_atom": 9.7, "centre_eV": -5.75, "lower_mark_eV": -7.1, "upper_mark_eV": -2.7}, "Ge 4s": {"electrons_per_atom": 1.6, "centre_eV": -9.29, "lower_mark_eV": -11.6, "upper_mark_eV": -1.8}, "Ge 4p": {"electrons_per_atom": 3.4, "centre_eV": -4.66, "lower_mark_eV": -7.8, "upper_mark_eV": -0.7}}, "states_at_the_fermi_level_per_eV_per_atom": 0.33, "mean_states_per_eV_per_atom_in_ranges_from_the_fermi_level": {"−1.5 to 0 eV": 0.36, "−0.3 to 0 eV": 0.32, "0 to 0.3 eV": 0.3, "0 to 1.5 eV": 0.26}, "shares_at_the_fermi_level_percent": {"Cu 3d": 30, "Ge 4p": 10, "Au 5d": 2, "Ge 4s": 2, "the rest": 57}, "states_at_the_fermi_level_per_eV_per_atom_of_its_element": {"Cu 3d": 0.11, "Au 5d": 0.11, "Ge 4s": 0.085, "Ge 4p": 0.53}}, "ground_state": {"method": "r²SCAN", "program": "our DFT code", "energy_above_hull_meV_per_atom": 38, "magnetic_order": "none"}, "notes_on_the_results": {"notes": ["Within 1.5 eV of the Fermi level the density of states, per eV and atom and averaged over about 0.1 eV, is highest (0.60) at the lower end of that range. Within 1.5 eV of the Fermi level it is lowest (0.23) at +1.15 eV.", "The rest of the states lies in shells that aren't named, such as most elements' outer s, or in no orbital, as between the atoms. At the Fermi level it is so large that the named shells are a poor description. Most metals' empty p shells aren't projected on, so their neighbours' counts and shares take in part of that weight."]}, "run_times": {"this_property": ["Our DFT code, r²SCAN single point with density of states (16 atoms, 320 k-points, 1,800-point k-mesh for the density of states): 3.4 min on 16 vCPUs (Intel Xeon)."]}}